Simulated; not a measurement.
{"formula": "Ag2Mo2O7", "space_group": "P-1", "property": "formation and cohesive energy", "units": {"formation energy": "eV per atom", "cohesive energy": "eV per atom"}, "notes": ["The measured volume is a single paper's, mostly at room temperature, and other papers' can differ from it by 1 or 2%.", "These energies are for 0 K, without zero-point motion, and without spin–orbit coupling unless their method names it.", "The starting structure is a measured one from the Crystallography Open Database, with 22 atoms in the primitive cell.", "The ground states with a U are in PBE+U (U = 4.38 eV on Mo).", "A method without structure_from relaxed the crystal itself. Its time sums all of its runs on this crystal, with any search of magnetic orders. A method with structure_from starts from that ground state, whose runs its time leaves out, and so does one with relaxed_again_from, which then relaxes the crystal by its own method. Runs on elements and free atoms, which many crystals share, are mostly left out too. Machines differ, so like runs' times can differ severalfold. K-points are counted before symmetry."], "caution": "Some of these results are doubtful; see the notes after them.", "calculated": {"the local density approximation": [{"method": "LDA", "program": "dft", "notes": ["Its PAW files were made for PBE, and in tests two programs' LDA formation energies typically differed by 0.01 eV per atom, and by 0.02 in oxides."], "values": {"formation energy": -1.672}, "volume_above_measured_percent": -7.9, "vCPU_hours": 0.38, "longest_run": "LDA single point (22 atoms, 36 k-points, spin-polarised): 25 s on 4 vCPUs (AMD EPYC)"}], "GGAs": [{"method": "BLYP", "program": "dft", "caution": "Some of these results are doubtful; see the notes after them.", "values": {"formation energy": -1.607}, "volume_above_measured_percent": 18.3, "vCPU_hours": 0.48, "longest_run": "BLYP single point (22 atoms, 36 k-points, spin-polarised): 26 s on 4 vCPUs (AMD EPYC)"}, {"method": "PBE", "program": "dft", "caution": "Some of these results are doubtful; see the notes after them.", "values": {"formation energy": -1.456}, "volume_above_measured_percent": 8.9, "vCPU_hours": 0.59, "longest_run": "PBE single point with band energies (22 atoms, 36 k-points, bands at 77 k-points): 27 s on 16 vCPUs (Intel Xeon)"}, {"method": "PBEsol", "program": "dft", "values": {"formation energy": -1.459}, "volume_above_measured_percent": -2.6, "vCPU_hours": 0.35, "longest_run": "PBEsol single point (22 atoms, 36 k-points, spin-polarised): 24 s on 4 vCPUs (AMD EPYC)"}, {"method": "revPBE", "program": "dft", "caution": "Some of these results are doubtful; see the notes after them.", "values": {"formation energy": -1.424}, "volume_above_measured_percent": 114.0, "vCPU_hours": 1.9, "longest_run": "revPBE relaxation (22 atoms, 24 k-points, 29 steps): 4.3 min on 16 vCPUs (Intel Xeon)"}, {"method": "RPBE", "program": "dft", "caution": "Some of these results are doubtful; see the notes after them.", "values": {"formation energy": -1.448}, "volume_above_measured_percent": 87.1, "vCPU_hours": 0.99, "longest_run": "RPBE relaxation (22 atoms, 36 k-points, 37 steps): 80 s on 16 vCPUs (Intel Xeon)"}], "GGAs with dispersion forces": [{"method": "PBE+D3", "program": "dft", "values": {"formation energy": -1.422}, "volume_above_measured_percent": 0.7, "vCPU_hours": 0.34, "longest_run": "PBE+D3 single point (22 atoms, 36 k-points, spin-polarised): 27 s on 4 vCPUs (AMD EPYC)"}, {"method": "revPBE+D3", "program": "dft", "values": {"formation energy": -1.302}, "volume_above_measured_percent": 1.3, "vCPU_hours": 0.34, "longest_run": "revPBE+D3 single point (22 atoms, 36 k-points, spin-polarised): 26 s on 4 vCPUs (AMD EPYC)"}], "meta-GGAs": [{"method": "r²SCAN", "program": "dft", "values": {"formation energy": -1.598, "cohesive energy": 4.95}, "volume_above_measured_percent": -0.5, "vCPU_hours": 0.54, "longest_run": "r²SCAN single point with band energies (22 atoms, 36 k-points, bands at 156 k-points): 41 s on 16 vCPUs (Intel Xeon)"}, {"method": "r²SCAN+D3", "program": "dft", "values": {"formation energy": -1.589}, "volume_above_measured_percent": -2.6, "vCPU_hours": 0.57, "longest_run": "r²SCAN+D3 single point (22 atoms, 150 k-points): 44 s on 16 vCPUs (Intel Xeon)"}, {"method": "r²SCAN+D4", "program": "dft", "values": {"formation energy": -1.625}, "volume_above_measured_percent": -2.5, "vCPU_hours": 0.62, "longest_run": "r²SCAN+D4 single point with band energies (22 atoms, 36 k-points, bands at 156 k-points): 58 s on 16 vCPUs (Intel Xeon)"}, {"method": "r²SCAN+rVV10", "program": "dft", "values": {"formation energy": -1.622, "cohesive energy": 5.1}, "volume_above_measured_percent": -3.5, "vCPU_hours": 0.48, "longest_run": "r²SCAN+rVV10 relaxation (22 atoms, 24 k-points, 7 steps): 22 s on 16 vCPUs (Intel Xeon)"}], "functionals with a Hubbard U": [{"method": "PBE+U", "program": "dft", "is_fitted_to_such_measurements": true, "notes": ["The reference energies of O₂, F₂, Cl₂ and each metal with a U, and most values of U, were fitted to measured formation enthalpies, which may have included this crystal's."], "caution": "Some of these results are doubtful; see the notes after them.", "values": {"formation energy": -1.491}, "volume_above_measured_percent": 9.3, "vCPU_hours": 0.55, "longest_run": "PBE+U single point (22 atoms, 36 k-points, spin-polarised): 28 s on 4 vCPUs (AMD EPYC)"}], "hybrid functionals": [{"method": "B3LYP", "program": "dft", "caution": "Some of these results are doubtful; see the notes after them.", "values": {"formation energy": -1.622}, "volume_above_measured_percent": 15.5, "vCPU_hours": 1.7, "longest_run": "B3LYP relaxation (22 atoms, 3×3×3 k-mesh, 13 steps): 3.5 min on 16 vCPUs (Intel Xeon)"}, {"method": "HSE06", "program": "dft", "caution": "Some of these results are doubtful; see the notes after them.", "values": {"formation energy": -1.435}, "volume_above_measured_percent": 7.4, "vCPU_hours": 2.0, "longest_run": "HSE06 relaxation (22 atoms, 3×3×3 k-mesh, 23 steps): 4.2 min on 16 vCPUs (AMD EPYC)"}, {"method": "HSE06+D3", "program": "dft", "values": {"formation energy": -1.359}, "volume_above_measured_percent": -1.4, "vCPU_hours": 1.1, "longest_run": "HSE06+D3 relaxation (22 atoms, 3×3×3 k-mesh, 9 steps): 82 s on 16 vCPUs (AMD EPYC)"}, {"method": "HSEsol", "program": "dft", "values": {"formation energy": -1.453}, "volume_above_measured_percent": -1.2, "vCPU_hours": 6.2, "longest_run": "HSEsol relaxation (22 atoms, 3×3×3 k-mesh, 12 steps): 19 min on 16 vCPUs (Intel Xeon)"}, {"method": "PBE0", "program": "dft", "caution": "Some of these results are doubtful; see the notes after them.", "values": {"formation energy": -1.446}, "volume_above_measured_percent": 6.8, "vCPU_hours": 3.1, "longest_run": "PBE0 relaxation (22 atoms, 3×3×3 k-mesh, 22 steps): 7.6 min on 16 vCPUs (Intel Xeon)"}, {"method": "r²SCAN0", "program": "dft", "values": {"formation energy": -1.548}, "volume_above_measured_percent": -0.1, "vCPU_hours": 1.6, "longest_run": "r²SCAN0 relaxation (22 atoms, 3×3×3 k-mesh, 9 steps): 3.5 min on 16 vCPUs (Intel Xeon)"}, {"method": "r²SCANh", "program": "dft", "values": {"formation energy": -1.575}, "volume_above_measured_percent": -0.3, "vCPU_hours": 1.3, "longest_run": "r²SCANh relaxation (22 atoms, 3×3×3 k-mesh, 8 steps): 1.9 min on 16 vCPUs (AMD EPYC)"}]}, "notes_on_the_results": {"notes_on_several_methods": [{"methods": ["BLYP", "PBE", "revPBE", "RPBE", "PBE+U", "B3LYP", "HSE06", "PBE0"], "note": "Its relaxation moved far from the starting structure, so its bonding may differ from the real crystal's."}]}}